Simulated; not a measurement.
{"formula": "HfZrPd2Ag2In2", "space_group": "P-4m2", "property": "Bader charges", "method": {"name": "r²SCAN, with Bader's analysis of the density", "program": "our DFT code", "known_error": "In our tests on over 100 crystals, our DFT code's and VASP's mean charges of an element differed by 0.01 e in the median, and by about 0.3 e at most, in perchlorates, where our DFT code's match a calculation with all the electrons."}, "notes": ["Sites are numbered by element in the order of the structure's list, and are given only where an element's atoms differ by 0.05 e or more.", "A Bader charge is not an oxidation state: in a salt it's usually smaller, and in an alloy it also counts how the atoms share the space.", "Our own script averages the atoms' charges, and gives any maximum of the density on a bond between two like atoms of a non-metal or metalloid to those atoms.", "Electrons between the atoms, as in an electride, count as an atom's unless the density has a maximum there.", "The values leave out spin–orbit coupling."], "structure": {"cell": {"a": 4.671, "c": 6.719}, "sites": [["Hf", "1a", 0, 0, 0], ["Zr", "1c", 0.5, 0.5, 0.5], ["Pd", "2g", 0, 0.5, 0.2442], ["Ag", "2g", 0, 0.5, 0.7532], ["In", "1b", 0.5, 0.5, 0], ["In", "1d", 0, 0, 0.5]], "relaxed_in": "r²SCAN", "starting_structure": "a calculated one from the Open Quantum Materials Database"}, "values": {"mean_charges_e": {"Hf": 1.66, "Zr": 1.6, "Pd": -1.14, "Ag": -0.67, "In": 0.18}, "charges_of_unlike_sites_e": {"In1": 0.22, "In2": 0.14}, "mean_basin_volumes_Å3": {"Hf": 14.3, "Zr": 14.6, "Pd": 21.0, "Ag": 19.4, "In": 18.5}}, "ground_state": {"method": "r²SCAN", "program": "our DFT code", "energy_above_hull_meV_per_atom": 45, "magnetic_order": "none"}, "run_times": {"this_property": ["Our DFT code, r²SCAN single point with Bader charges (8 atoms, 640 k-points): 40 s on 4 vCPUs (AMD EPYC)."]}}